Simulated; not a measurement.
{"formula": "Sr5Sb3", "space_group": "P6_3/mcm", "property": "orbital make-up of the electronic states", "method": {"name": "r²SCAN+rVV10, with Löwdin's projections of the states", "program": "our DFT code", "known_error": "In our tests on 61 crystals, our DFT code and VASP agreed within 0.05 eV on a centre and 1 point on a share nine times in ten, but another choice of orbitals often changes a share by 10 to 60% of itself, and typically moves a centre by 0.1 eV, or by 0.3 for an early metal's d and 0.7 for a metal's p."}, "notes": ["Our DFT code projects the states on free atoms' orbitals, made orthogonal by Löwdin's method, and our own script averages over energy, so counts and shares are approximate.", "A shell's centre is the mean energy of the middle 80% of its filled states, over all its element's atoms, and its marks are the means around their 10% and 90% points. Its count includes its share of the bonds, so a formally empty shell has one too.", "Energies are from the Fermi level, and states are counted down to −17 eV. A shell may have gaps between its marks, so its centre is a mean and needn't be a level. Weight in a distant band can pull a mark far out, and the centre too.", "Densities of states are of both spins, and are converged to about 5%, except beside narrow peaks and in dips. Those at the Fermi level are averaged over about 0.1 eV, so beside a steep edge they take in its tail.", "The rest of the states lies in shells that aren't named, such as most elements' outer s, or in no orbital, as between the atoms. Most metals' empty p shells aren't projected on, so their neighbours' counts and shares take in part of that weight.", "The empty d shell of Sr is projected on for the shares, and not for the counts.", "The d shell of Sr is wide enough to take in part of the neighbours' states, so its weight at the Fermi level can be too high.", "These states are calculated without spin–orbit coupling, which would split Sb 5p.", "The remaining notes are on the crystal's structure and ground state.", "r²SCAN+rVV10 can give a metal moments that are too large, or that the real one lacks, and can choose the wrong order."], "caution": "The crystal's structure or ground state is in some doubt; see the notes after the results.", "values": {"filled_shells": {"Sb 5s": {"electrons_per_atom": 1.8, "centre_eV": -9.2, "lower_mark_eV": -9.5, "upper_mark_eV": -8.5}, "Sb 5p": {"electrons_per_atom": 4.9, "centre_eV": -2.34, "lower_mark_eV": -3.4, "upper_mark_eV": -1.5}}, "states_at_the_fermi_level_per_eV_per_atom": 0.039, "mean_states_per_eV_per_atom_in_ranges_from_the_fermi_level": {"−1.5 to 0 eV": 0.23, "−0.3 to 0 eV": 0.067, "0 to 0.3 eV": 0.061, "0 to 1.5 eV": 0.59}, "shares_at_the_fermi_level_percent": {"Sr 4d": 76, "Sb 5p": 9, "Sb 5s": 1, "the rest": 14}, "states_at_the_fermi_level_per_eV_per_atom_of_its_element": {"Sr 4d": 0.048, "Sb 5s": 0.001, "Sb 5p": 0.009}}, "structure": {"cell": {"a": 9.525, "c": 7.377}, "sites": [["Sr", "4d", "1/3", "2/3", 0], ["Sr", "6g", 0.2533, 0, 0.25], ["Sb", "6g", 0.6102, 0, 0.25]], "relaxed_in": "r²SCAN+rVV10", "starting_structure": "a calculated one from the Materials Project"}, "ground_state": {"method": "r²SCAN+rVV10", "program": "our DFT code", "energy_above_hull_meV_per_atom": 0, "magnetic_order": "ferromagnetic", "kind_of_order_is_decided_in_this_method": false}, "notes_on_the_results": {"notes": ["Within 1.5 eV of the Fermi level the density of states, per eV and atom and averaged over about 0.1 eV, is highest (1.23) at the lower end of that range. Within 1.5 eV of the Fermi level it is lowest (0.032) at +0.05 eV.", "The remaining notes are on the crystal's structure and ground state.", "The magnetic order is undecided, since a rougher run with opposed spins, which are slight within the atomic spheres, ended near or below parallel spins and wasn't followed up.", "The ground state's bands, in r²SCAN+rVV10, touch or overlap only slightly, and that functional can close a real gap."]}, "run_times": {"this_property": ["Our DFT code, r²SCAN+rVV10 single point with density of states, 2 runs (16 atoms, 5×5×5 k-mesh, 576-point k-mesh for the density of states, spin-polarised): 78 s to 1.9 min each on 16 vCPUs (AMD EPYC).", "Of these, the runs added for the analysis of the shells (methods run: r²SCAN+rVV10) used 31 vCPU-minutes.", "Of these, the runs added for the analysis of the Fermi level (methods run: r²SCAN+rVV10) used 21 vCPU-minutes.", "A calculation may also rest on runs that weren't added for it."]}}